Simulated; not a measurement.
{"formula": "Cs3CaGe2Br9", "space_group": "P-3m1", "property": "refractive index and optical absorption", "method": {"name": "r²SCAN+rVV10 by independent particles, moved to HSE06's gap, without excitons, local fields, phonons or spin–orbit coupling", "program": "dft", "known_error": "In our tests on 54 crystals with direct gaps over 1.2 eV, it missed the refractive index measured below the gap by 3% on average, while Abbe numbers were about a quarter too high, and absorption near the edge was often only half the measured."}, "notes": ["The onsets share the error of HSE06's gap. In our tests on 31 oxides and halides of Zn, Cd, Ga, In, Ge, Sn or Sb, HSE06's gap was nearly always narrower than the measured one, by 0.55 eV on average.", "The remaining notes are on the crystal's structure and ground state.", "The gap of a halide in r²SCAN+rVV10 is typically 25 to 35% too narrow, by our tests."], "structure": {"cell": {"a": 7.865, "c": 9.633}, "sites": [["Cs", "1a", 0, 0, 0], ["Cs", "2d", "1/3", "2/3", 0.3324], ["Ca", "1b", 0, 0, 0.5], ["Ge", "2d", "1/3", "2/3", 0.8392], ["Br", "3e", 0.5, 0, 0], ["Br", "6i", 0.1694, 0.8306, 0.6703]], "relaxed_in": "r²SCAN+rVV10", "starting_structure": "a calculated one from the Alexandria database"}, "values": {"refractive_index_at_long_wavelengths": 2.08, "electronic_permittivity": 4.35, "refractive_index_at_589_nm": 2.23, "refractive_index_at_589_nm_by_polarisation": {"across c": 2.24, "along c": 2.22}, "birefringence_at_long_wavelengths": 0.01, "birefringence_at_589_nm": 0.017, "abbe_number": 8.0, "onset_of_direct_absorption_at_1_per_μm_eV": 2.9, "onset_above_band_gap_eV": 0.1, "onset_of_direct_absorption_at_10_per_μm_eV": 3.21, "direct_absorption_at_589_nm_per_μm": 0, "efficiency_of_an_ideal_solar_cell_0.5_μm_thick_by_direct_absorption_percent": 5.8}, "ground_state": {"method": "r²SCAN+rVV10", "program": "dft", "energy_above_hull_meV_per_atom": 23, "magnetic_order": "none"}, "notes_on_the_results": {"notes": ["Every transition is moved up by 0.42 eV, which makes the least direct gap 2.80 eV, as in HSE06. That is also its band gap.", "The transition across r²SCAN+rVV10's least direct gap, at Γ, is allowed: its Kane energy 2|p|²/m is 2.17 eV, as a mean over polarisations (0.00 across c and 6.5 along c).", "Some polarisation reaches 1 per μm at 2.82 eV, and at 3.08 eV all of them do, a spread of 0.27 eV. By axis, it is first reached at 3.08 eV across c and 2.82 eV along c.", "Up to 10 eV, the mean ε₂, smoothed by 0.1 eV, has 6 peaks, of which the lowest in energy and the most prominent are 5.2 at 3.8 eV, 4.5 at 4.6 eV, 4.9 at 5.7 eV and 4.4 at 8.2 eV.", "Sunlight (AM1.5G) offers 3.1 mA/cm² above the band gap of 2.80 eV, of which a film 500 nm thick on a mirror, with no reflection at its front, absorbs 2.5. With only the radiative loss of a perfect absorber with that gap, a film's efficiency would be 5.8%."]}, "run_times": {"this_property": ["HSE06 single point with band energies (15 atoms, 18 k-points, bands at 1 k-point): 19 s on 16 vCPUs (Intel Xeon).", "r²SCAN+rVV10 single point with independent-particle optics (15 atoms, 36 k-points, 158 bands, k·p interpolation between the k-points): 99 s on 4 vCPUs (Intel Xeon).", "r²SCAN+rVV10 single point with independent-particle optics (15 atoms, 36 k-points, 1 k-point for the optics, 36 empty bands): 66 s on 4 vCPUs (Intel Xeon).", "Together these used 16 vCPU-minutes."]}}